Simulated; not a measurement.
{"formula": "TiTaC2", "space_group": "P4/mmm", "property": "phonon spectrum", "method": {"name": "harmonic phonons by finite displacements in r²SCAN", "program": "The DFT code for the forces and phonopy 4.13 for the dynamical matrices, with our own scripts for the force constants, their interpolation and the sums", "known_error": "In our tests on crystals that r²SCAN makes metals without moments, the entropy at 298 K was typically 2% from the measured one and at worst 13% too low (13 crystals), the highest optical frequency at Γ, without any longitudinal shift, typically 4% and at worst 14% (14), and the zone's boundary wasn't tested. Those tests had phonopy's usual interpolation, and not this one, which hasn't been tested against measurement. It's least sure for the softest sound waves, which it can make too stiff or too soft, and so for the displacements, above all in layers, chains or molecules."}, "notes": ["The force constants are from frozen waves at 10 distinct wavevectors, on a superlattice that is at least 12 Å across.", "The electrons are smeared by 0.15 eV, which weakens any anomaly that comes from the Fermi surface.", "The sums over the modes are given whether or not the crystal survives to each temperature, and leave out anharmonicity, thermal expansion and the electrons' part.", "The k-points can move a metal's low modes far: in our tests a denser mesh raised one by half in one metal, and made a large imaginary one real in another.", "An instability that the Fermi surface causes between the calculated wavevectors could be missed, as could a weak one to a uniform strain.", "The Debye temperature is that of a Debye spectrum with the same mean frequency, and can lie far from the usual one, which rests on the sound waves.", "The values leave out spin–orbit coupling."], "structure": {"cell": {"a": 3.115, "c": 4.391}, "sites": [["Ti", "1a", 0, 0, 0], ["Ta", "1d", 0.5, 0.5, 0.5], ["C", "1b", 0, 0, 0.5], ["C", "1c", 0.5, 0.5, 0]], "relaxed_in": "r²SCAN", "starting_structure": "an ordered model of a disordered alloy, made by putting other elements into a structure from the Materials Project or the Crystallography Open Database and relaxing it with the learned potential PET-OMat"}, "values": {"has_imaginary_modes": false, "highest_frequency_cm-1": 789, "optical_frequencies_at_gamma_cm-1": [239, 239, 274, 523, 523, 550, 604, 604, 632], "frequencies_at_zone_boundary_cm-1": {"X": [105, 142, 184, 188, 292, 328, 547, 550, 596, 603, 665, 714], "Z": [118, 118, 137, 219, 219, 237, 512, 512, 550, 595, 595, 663], "R": [126, 133, 165, 218, 333, 366, 548, 549, 669, 672, 677, 789], "A": [156, 183, 183, 274, 302, 302, 543, 543, 596, 643, 643, 709], "M": [159, 181, 181, 304, 305, 305, 542, 542, 552, 610, 644, 644]}, "dispersion_cm-1": {"(ζ, 0, 0)": {"ζ = 0": [0, 0, 0, 239, 239, 274, 523, 523, 550, 604, 604, 632], "ζ = 1/8*": [49, 58, 92, 236, 244, 278, 520, 529, 550, 610, 618, 635], "ζ = 1/4*": [91, 95, 154, 223, 268, 286, 523, 550, 553, 630, 633, 656], "ζ = 3/8*": [102, 129, 181, 199, 291, 309, 540, 548, 583, 615, 654, 697], "ζ = 1/2": [105, 142, 184, 188, 292, 328, 547, 550, 596, 603, 665, 714]}, "(ζ, ζ, 0)": {"ζ = 0": [0, 0, 0, 239, 239, 274, 523, 523, 550, 604, 604, 632], "ζ = 1/8*": [70, 72, 113, 239, 244, 280, 523, 533, 550, 607, 633, 634], "ζ = 1/4": [131, 131, 141, 253, 271, 287, 529, 544, 568, 614, 615, 667], "ζ = 3/8*": [153, 165, 176, 288, 298, 299, 536, 542, 564, 604, 640, 661], "ζ = 1/2": [159, 181, 181, 304, 305, 305, 542, 542, 552, 610, 644, 644]}, "(0, 0, ζ)": {"ζ = 0": [0, 0, 0, 239, 239, 274, 523, 523, 550, 604, 604, 632], "ζ = 1/8*": [35, 35, 70, 237, 237, 274, 521, 521, 547, 604, 604, 638], "ζ = 1/4*": [71, 71, 114, 233, 233, 268, 516, 516, 544, 602, 602, 651], "ζ = 3/8*": [103, 103, 132, 225, 225, 249, 513, 513, 548, 597, 597, 660], "ζ = 1/2": [118, 118, 137, 219, 219, 237, 512, 512, 550, 595, 595, 663]}}, "density_of_states": {"bin_width_cm-1": 40, "percent_of_modes": [0, 1, 4, 13, 7, 5, 6, 12, 2, 0, 0, 0, 1, 17, 4, 11, 11, 4, 2, 0]}, "mean_frequency_cm-1": 408, "mean_frequency_by_element_cm-1": {"Ti": 276, "Ta": 153, "C": 601}, "debye_temperature_of_the_mean_frequency_K": 783, "widest_gap_cm-1": 146, "branch_groups": [{"branches": 6, "range_cm-1": [0, 366], "kinetic_energy_percent": {"Ta": 50, "Ti": 49}}, {"branches": 6, "range_cm-1": [512, 789], "kinetic_energy_percent": {"C": 99}}], "zero_point_energy_meV_per_atom": 75.9, "vibrational_free_energy_meV_per_atom": {"50 K": 76, "100 K": 75, "200 K": 67, "298 K": 54, "600 K": -23, "1000 K": -178}, "vibrational_entropy_J_per_K_mol_atoms": {"50 K": 0.8, "100 K": 3.6, "200 K": 10.4, "298 K": 16.7, "600 K": 31.0, "1000 K": 43.0}, "isochoric_heat_capacity_J_per_K_mol_atoms": {"50 K": 2.1, "100 K": 6.6, "200 K": 13.4, "298 K": 17.8, "600 K": 22.7, "1000 K": 24.1}, "isochoric_specific_heat_at_298_K_J_per_g_K": 0.281, "mean_on_site_force_constant_N_per_m": {"Ti": 226, "Ta": 285, "C": 260}, "rms_displacement_along_one_axis_at_298_K_Å": {"Ti": 0.054, "Ta": 0.048, "C": 0.056}, "rms_displacement_along_one_axis_at_0_K_Å": {"Ti": 0.037, "Ta": 0.026, "C": 0.049}, "rms_displacement_by_axis_at_298_K_Å": {"Ti": {"c": 0.052, "perpendicular to c": 0.055}, "Ta": {"c": 0.049, "perpendicular to c": 0.048}, "C": {"c": 0.056, "perpendicular to c": 0.057}}}, "ground_state": {"method": "r²SCAN", "program": "dft", "energy_above_hull_meV_per_atom": 0, "magnetic_order": "none"}, "notes_on_the_results": {"notes": ["For the interpolation, each force constant is shared among its pair's periodic images, with weights that fall as the seventh power of their distance, and the shares are then adjusted to meet Born and Huang's conditions of rotational invariance and zero stress. That leaves the modes at the superlattice's own wavevectors as they were calculated.", "The zone's boundary is listed only where a wave doubles the cell. The softest mode there has 100% of its kinetic energy on Ta, and moves the atoms mostly perpendicular to c. Ta moves furthest.", "The dispersion's lines are in the reciprocal axes of the conventional cell, and run from Γ up to the wave that doubles the primitive cell. A point with * is interpolated, which is least sure for the lowest branches, and can make a real mode imaginary, or an imaginary one real."]}, "run_times": {"this_property": ["r²SCAN single point (4 atoms, 4,000 k-points): 11 s on 4 vCPUs (AMD EPYC).", "r²SCAN single point, 30 runs: from 17 s (4 atoms, 4,000 k-points) to 65 s (16 atoms, 1,000 k-points) on 16 vCPUs (AMD EPYC), summing to 19 min.", "phonopy, phonon spectrum and thermal properties from given force constants (4 atoms): 2 s on 4 vCPUs (AMD EPYC).", "phonopy, phonon spectrum and thermal properties from given force constants (4 atoms): 1 s on 1 vCPU (Intel Xeon).", "phonopy, phonon density of states from given force constants (4 atoms): 1 s on 1 vCPU (Intel Xeon).", "phonopy, phonon dispersion from given force constants (4 atoms): 1 s on 1 vCPU (Intel Xeon).", "Together these used 5.1 vCPU-hours."]}}